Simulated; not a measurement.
{"property": "core-level binding energies and their shifts (XPS)", "surface": "bare In₀.₅Ga₀.₅As(110)", "species": "O2 (oxygen), adsorbed whole. 1 of its O is bonded to 1 As of the surface; 1 of its O is bonded to 1 Ga and 1 In of the surface. Within the slab 1 As–Ga bond opened.", "structure_from": "r²SCAN+rVV10 in our DFT code relaxed it, after a search with a learned potential. It's the lowest structure found in which the adsorbate stays whole, and its reactions, which may lead lower, weren't searched for. In that functional it lies at -1.07 eV from the clean slab and the free adsorbate.", "series": ["Core levels after adsorption of light diatomic gases on bare In₀.₅Ga₀.₅As(110), changing the molecule", "Core levels after adsorption of oxidants on bare In₀.₅Ga₀.₅As(110), changing the oxidant", "Core levels after adsorption of O2 on the bare (110) faces of zinc-blende semiconductors, changing the compound"], "slab": "The slab was cut from the bulk crystal, with 5 atomic layers and a bare, relaxed back. The lowest 2 are held. Here its cell has 30 As, 15 In, 15 Ga and 2 O in all, on 1.46 nm², which makes 0.69 of the added species per nm². The alloy is modelled as ordered, with alternate cube planes of In and Ga, so that the two alternate along the face's chains.", "definition": "A binding energy is the energy that takes one electron out of that atom's core shell, with the other electrons relaxed and the nuclei held, as in the main line of an X-ray photoelectron spectrum (XPS). It counts from the clean face's vacuum level, with the substrate's own lines held where they are on the clean face, as spectra are aligned in practice. A measured spectrum counts from the sample's Fermi level, and so lies several eV lower, so it's the distances between the lines here, the substrate's included, that compare with one. A shift is this line less the other, so that a positive one is a higher binding energy. Its initial-state part is the change in the depth of the shell's Kohn–Sham level without a hole, and its final-state part is the rest, which is negative where the hole is better screened. Satellites, multiplets and vibrations are left out.", "method": "Plane-wave PAW DFT in VASP 6.6.1, in r²SCAN, HSE06 and PBEsol, all on that one structure, with a cutoff of 450 eV, real-space projectors, Gaussian smearing of 0.05 eV, a shifted 2×2 mesh, and the Coulomb kernel cut off across the vacuum. The PAW files are As_GW, In_d, Ga_d and O. Each energy is the difference of two self-consistent total energies, with and without the hole (ΔSCF). The hole is spherical and has no spin, and the rest of the core is frozen. The runs have no spin. The electron leaves the slab. Our own classical correction turns the thin slab, with a hole in every cell, into a thick solid with one hole. It treats the hole as a charge in a layered dielectric (after Komsa and Pasquarello, Phys. Rev. Lett. 110, 095505, 2013), whose permittivity is the slab's own answer to a field in r²SCAN. With a hole the bands' fillings are held, with few or no empty bands, so VASP's warnings of too few bands and of their order are expected. The energy is minimised until a step gains under 3 meV, or for at most 16 steps (twice, if those still gain over 30), in PBEsol from the ground state's orbitals, and then in each other functional from the last one's. That aims at the state which grows out of the ground state, though where the hole pulls an empty level down, electrons can drift into it. HSE06 took one point of that mesh, plus r²SCAN's change from there to the whole mesh. Charges are Bader's, from critic2, and count the hole's own. They're only a rough guide to a shift, since a hole makes its atom's basin swell, and the border between two atoms of one element moves easily. So a species' gain of Bader electrons overstates what the hole draws from the slab, most of all where its atom is bonded to the surface. A bond here is a distance within about 0.4 Å of the sum of two covalent radii.", "scale": "The calculation gives only differences, so each functional is made to match one measured line of each element, which no shift depends on: O 1s at 539.9 eV in H2O gas (as given by Ozaki et al., 2016); Ga 2p3/2 at 1116.4 eV from the Fermi level in gallium (as given by the X-Ray Data Booklet), with HSE06 made to match r²SCAN on GaMe3 gas instead; As 3d5/2 at 41.7 eV from the Fermi level in arsenic (as given by the X-Ray Data Booklet), with HSE06 made to match r²SCAN on AsH3 gas instead; In 3d5/2 at 443.9 eV from the Fermi level in indium (as given by the X-Ray Data Booklet), with HSE06 made to match r²SCAN on InMe3 gas instead. ", "known_errors": "Our lab check was on bare and ended faces of Si, Ge, diamond and SiC, small organic molecules on Si and Ge, and bare III–V faces. r²SCAN missed 31 measured shifts between two lines of one element in one sample by 0.12 eV on average, or 25% of their mean size (HSE06 by 0.12 eV and PBEsol by 0.14 eV), and by 0.6 at most, and had the right sign in 24 of the 25 of 0.2 eV or more. It missed 6 distances between lines of unlike elements by 0.17 eV on average, or 0.06% (HSE06 by 0.16 eV and PBEsol by 0.24 eV), and by 0.3 at most. In a change of those from one species or surface to another it missed by 0.23 eV, or 25% of the changes' mean size. That met our own marks. It had no case like this one, with such a species on this sort of substrate, so these values' errors may be larger. The scale of Ga, As and In is set in a metallic crystal, and carries over to other materials less well. On such scales r²SCAN's binding energies of gases were off from measurements by -0.1 to +0.1 eV for Sn, -1.2 to -0.3 eV for Ti, -1.1 to -0.3 eV for Cr, +0.3 to +0.4 eV for Fe and +0.2 to +0.9 eV for Co (at most 0.3%), and no other element was tested. A distance between such a line and another element's has that error too, and shifts between like compounds should be surer. On the molecules by which we chose the PAW files, r²SCAN's shifts differed on average from those of all-electron PySCF, whose whole core relaxes, by 0.03 eV for O (2%; 8 molecules; 0.05 eV in the final-state part alone), 0.04 eV for Ga (2%; 4 molecules; 0.29 eV in the final-state part alone), 0.07 eV for As (3%; 3 molecules; 0.03 eV in the final-state part alone) and 0.04 eV for In (2%; 3 molecules; 0.08 eV in the final-state part alone). In tests on a few insulators and semiconductors, a line moved by 0.03 eV on average and 0.16 at most with the holes twice as far apart, at the same coverage (21 holes, in PBEsol); by 0.03 eV on average and 0.10 at most with a thicker slab (9 holes, in PBEsol); by 0.01 eV on average and 0.08 at most with a finer k-mesh (15 holes, in PBEsol); by 0.03 eV on average and 0.13 at most with a cutoff of 600 eV and exact projectors (9 holes, in r²SCAN). Between our thin slabs of one compound, the distance of the substrate's own lines from each other varies by up to about 0.4 eV (0.7 in SrTiO₃). No shift of a surface species from a free molecule was checked against measurements, and such a one also has the error of the face's vacuum level. The lines are for this coverage, and include the field of the species in the other cells. In three PBEsol tests outside metals, a quarter of the coverage moved a line by 0.14 to 0.37 eV, or 14 to 27% of the species' change to the vacuum level. A line also depends on its structure: bonds 0.02 Å shorter moved one molecule's Hf 4f by 0.22 eV.", "substrate": {"about": "Its own lines are of a hole on one atom near the clean slab's middle, which is only 4 Å under its outermost atoms, moved by their initial-state shifts to the mean of that element's atoms there.", "binding_energy_eV": {"In 3d5/2": {"r²SCAN": 449.01, "HSE06": 448.97, "PBEsol": 448.91}, "Ga 2p3/2": {"r²SCAN": 1121.79, "HSE06": 1121.81, "PBEsol": 1121.62}, "As 3d5/2": {"r²SCAN": 45.48, "HSE06": 45.52, "PBEsol": 45.56}}, "electronic_permittivity_in_the_slab's_middle_in_r²SCAN": 12.0, "change_of_the_vacuum_level_from_the_clean_face's_in_r²SCAN_eV": 0.05}, "lines": [{"line": "O 1s", "atom": "O1", "which_is": "O in O2, bonded to O, and to Ga and In of the surface", "atoms_like_it_with_itself": 1, "bond_lengths_ang": {"O": [1.5], "surface Ga": [1.91], "surface In": [2.39]}, "height_over_the_clean_face's_outermost_heavy_atom_ang": -1.3, "doubt": "Its energy was slow to settle, probably as electrons drifted into a level that the hole pulls down. So every functional's value may include some or all of that transfer, and a measured line may be split, or lie higher. ", "binding_energy_eV": {"r²SCAN": 536.24, "HSE06": 536.3, "PBEsol": 536.3}, "shifts": [{"from": "free H2O's O bonded to 2 H", "eV": {"r²SCAN": -3.66, "HSE06": -3.6, "PBEsol": -3.6}, "initial-state_part_in_r²SCAN_eV": 1.71, "final-state_part_in_r²SCAN_eV": -5.37}], "in_r²SCAN": {"bader_charge_without_and_with_the_hole_e": [-0.72, -0.51], "species'_gain_of_bader_electrons_with_the_hole": 0.67, "correction_for_the_hole's_images_already_included_eV": 1.96}}, {"line": "O 1s", "atom": "O2", "which_is": "O in O2, bonded to O, and to As of the surface", "atoms_like_it_with_itself": 1, "bond_lengths_ang": {"O": [1.5], "surface As": [1.86]}, "height_over_the_clean_face's_outermost_heavy_atom_ang": 0.1, "doubt": "Its energy was slow to settle, probably as electrons drifted into a level that the hole pulls down. So every functional's value may include some or all of that transfer, and a measured line may be split, or lie higher. ", "binding_energy_eV": {"r²SCAN": 536.51, "HSE06": 536.59, "PBEsol": 536.54}, "shifts": [{"from": "free H2O's O bonded to 2 H", "eV": {"r²SCAN": -3.39, "HSE06": -3.31, "PBEsol": -3.36}, "initial-state_part_in_r²SCAN_eV": 1.83, "final-state_part_in_r²SCAN_eV": -5.22}], "in_r²SCAN": {"bader_charge_without_and_with_the_hole_e": [-0.6, -0.4], "species'_gain_of_bader_electrons_with_the_hole": 0.68, "correction_for_the_hole's_images_already_included_eV": 1.93}}, {"line": "Ga 2p3/2", "atom": "Ga3", "which_is": "surface Ga bonded to 3 As, and to O of the species", "atoms_like_it_with_itself": 1, "bond_lengths_ang": {"As": [2.42, 2.44, 2.46], "species O": [1.91]}, "height_over_the_clean_face's_outermost_heavy_atom_ang": -2.6, "binding_energy_eV": {"r²SCAN": 1121.91, "HSE06": 1121.94, "PBEsol": 1121.72}, "shifts": [{"from": "the substrate's own line", "eV": {"r²SCAN": 0.12, "HSE06": 0.13, "PBEsol": 0.09}, "initial-state_part_in_r²SCAN_eV": -0.13, "final-state_part_in_r²SCAN_eV": 0.25}], "in_r²SCAN": {"bader_charge_without_and_with_the_hole_e": [1.0, 0.99], "correction_for_the_hole's_images_already_included_eV": 1.88}}, {"line": "As 3d5/2", "atom": "As4", "which_is": "surface As bonded to Ga and In, and to O of the species", "atoms_like_it_with_itself": 1, "bond_lengths_ang": {"Ga": [2.48], "In": [2.68], "species O": [1.86]}, "height_over_the_clean_face's_outermost_heavy_atom_ang": 1.1, "binding_energy_eV": {"r²SCAN": 46.25, "HSE06": 46.31, "PBEsol": 46.28}, "shifts": [{"from": "the substrate's own line", "eV": {"r²SCAN": 0.77, "HSE06": 0.79, "PBEsol": 0.72}, "initial-state_part_in_r²SCAN_eV": 0.44, "final-state_part_in_r²SCAN_eV": 0.33}], "in_r²SCAN": {"bader_charge_without_and_with_the_hole_e": [0.18, 0.16], "correction_for_the_hole's_images_already_included_eV": 1.99}}, {"line": "In 3d5/2", "atom": "In5", "which_is": "surface In bonded to 3 As, and to O of the species", "atoms_like_it_with_itself": 1, "bond_lengths_ang": {"As": [2.61, 2.66, 2.68], "species O": [2.39]}, "height_over_the_clean_face's_outermost_heavy_atom_ang": -0.5, "binding_energy_eV": {"r²SCAN": 449.26, "HSE06": 449.25, "PBEsol": 449.14}, "shifts": [{"from": "the substrate's own line", "eV": {"r²SCAN": 0.25, "HSE06": 0.28, "PBEsol": 0.23}, "initial-state_part_in_r²SCAN_eV": 0.0, "final-state_part_in_r²SCAN_eV": 0.25}], "in_r²SCAN": {"bader_charge_without_and_with_the_hole_e": [0.88, 0.98], "correction_for_the_hole's_images_already_included_eV": 1.94}}], "agreement_of_the_functionals": {"shifts_whose_sign_they_agree_on": 4, "shifts_whose_sign_they_disagree_on": 0, "other_shifts_within_0.1_eV_of_zero_in_one_or_more": 1, "their_mean_span": "0.06 eV, or 4% of the shifts' mean size"}, "clean_face's_top_atoms'_binding_energies_in_r²SCAN_eV": ["As bonded to Ga and 2 In, 0.0 Å deep: 45.30", "In bonded to 3 As, 0.7 Å deep: 449.34", "Ga bonded to 3 As, 0.8 Å deep: 1121.99", "As bonded to 2 Ga and In, 0.2 Å deep: 45.30"], "structure": {"about": "In Å, with z along the outward normal. The atoms with lines are numbered, and the rest of the species and the slab's nearest atoms follow.", "cell_ang": [[10.16, 0.0, 0.0], [-0.061, 14.347, 0.0], [0.0, 0.0, 21.0]], "atoms": ["O1 0.00 0.00 0.00", "O2 -0.01 0.59 1.38", "Ga3 0.67 1.18 -1.34", "As4 -0.99 -0.65 2.36", "In5 0.52 -2.20 0.78", "As 3.09 1.16 -1.24", "As -0.27 3.41 -1.03", "As -0.24 -0.14 -3.21", "Ga -2.81 -0.09 0.76", "As -0.40 -3.62 -1.21", "As 3.12 -2.46 1.27"]}, "run_times": ["the ground state of a slab in VASP, in PBEsol and then r²SCAN, with its answer to a field (62 atoms): 769 s on 16 vCPUs (AMD EPYC).", "the ground state of a slab in VASP, in PBEsol and then r²SCAN and then HSE06 (62 atoms): 1,894 s on 16 vCPUs (Intel Xeon).", "a core hole of a slab in VASP, in PBEsol and then r²SCAN, 5 runs (62 atoms): 469 to 657 s each on 16 vCPUs (AMD EPYC, Intel Xeon).", "a core hole of a slab in VASP, in PBEsol and then r²SCAN and then HSE06, 5 runs (62 atoms): 992 to 2,402 s each on 16 vCPUs (AMD EPYC, Intel Xeon).", "a core hole of a slab in VASP, in r²SCAN (62 atoms): 542 s on 16 vCPUs (Intel Xeon).", "a core hole of a slab in VASP, in r²SCAN and then HSE06 (62 atoms): 910 s on 16 vCPUs (Intel Xeon)."]}